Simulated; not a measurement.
{"formula": "La8Sn3Te4S", "space_group": "R-3m", "property": "electric field gradients and quadrupole couplings", "method": {"name": "r²SCAN+rVV10", "program": "dft", "known_error": "In our tests on 74 crystals, 83 quadrupole couplings of various elements lay typically 10% from the measured ones, and within 25% four times in five, though small ones can be far off."}, "notes": ["The gradients are for atoms at rest. Vzz is the tensor's principal value of largest size. A coupling is the size of eQVzz/h, for the isotope's tabulated quadrupole moment Q (Stone, IAEA, INDC(NDS)-0833, 2021). A site's number counts its element's sites in the structure's order.", "Spin–orbit coupling is left out, which can move the gradients at and beside Sn and Te. In our tests it moved some heavy elements' by next to nothing, and Bi's in Bi₂Se₃ by over half."], "caution": "Some of these results are doubtful; see the notes after them.", "values": {"sites": {"La1": {"Vzz_1e21_V_per_m2": 0.23, "asymmetry": 0.0, "Vzz_axis": "along c", "isotope": "139La", "quadrupole_coupling_size_MHz": 1.13, "highest_NQR_line_MHz": 0.241}, "La2": {"Vzz_1e21_V_per_m2": 6.82, "asymmetry": 0.09, "Vzz_axis": "along its bonds to S and Te", "isotope": "139La", "quadrupole_coupling_size_MHz": 34.0, "highest_NQR_line_MHz": 7.27}, "Sn": {"Vzz_1e21_V_per_m2": 1.32, "asymmetry": 0.18}, "Te1": {"Vzz_1e21_V_per_m2": -2.53, "asymmetry": 0.0}, "Te2": {"Vzz_1e21_V_per_m2": 3.66, "asymmetry": 0.85}, "S": {"Vzz_1e21_V_per_m2": 0.82, "asymmetry": 0.0, "isotope": "33S", "quadrupole_coupling_size_MHz": 1.38, "highest_NQR_line_MHz": 0.69}}}, "structure": {"cell": {"a": 9.103, "c": 22.468}, "sites": [["La", "6c", 0, 0, 0.2471], ["La", "18h", 0.1694, 0.8306, 0.0888], ["Sn", "9d", 0.5, 0, 0.5], ["Te", "3a", 0, 0, 0], ["Te", "9e", 0.5, 0, 0], ["S", "3b", 0, 0, 0.5]], "relaxed_in": "r²SCAN+rVV10", "starting_structure": "a guess, made by putting other elements into a known structure and scaling its cell"}, "ground_state": {"method": "r²SCAN+rVV10", "program": "dft", "energy_above_hull_meV_per_atom": 28, "magnetic_order": "none"}, "notes_on_the_results": {"notes": ["At La1, a coarser mesh of k-points changes the gradient by 9%.", "At Sn, Te1, Te2 and S, a coarser mesh of k-points may change the gradient by up to a quarter, or by 0.04 × 10²¹ V/m² where it is small.", "Where the asymmetry is near 1, Vzz's sign and axis say little."]}, "run_times": {"this_property": ["r²SCAN+rVV10 single point with electric field gradients, 2 runs (16 atoms): 13 s (7×7×7 k-mesh) and 22 s (6×6×6 k-mesh) on 16 vCPUs."]}}